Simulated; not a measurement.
{"formula": "NaBiMnF6", "space_group": "P-31c", "property": "orbital make-up of the electronic states", "method": {"name": "r²SCAN+U (U = 1.7 eV on Mn), with Löwdin's projections of the states", "program": "our DFT code", "known_error": "In our tests on eleven compounds of Cr to Ni, VASP's U, which acts on other orbitals than our DFT code's, gave the d states 1 to 9 points more of the valence edge, in one made the lowest empty state another band's, and moved the d states' centre up by up to 0.4 eV and the anion's p down by up to 0.6 in the five where those were compared, while another choice of orbitals often changes a share by 10 to 60% of itself."}, "notes": ["Our DFT code projects the states on free atoms' orbitals, made orthogonal by Löwdin's method, and our own script averages over energy, so counts and shares are approximate.", "A shell's centre is the mean energy of the middle 80% of its filled states, over all its element's atoms, and its marks are the means around their 10% and 90% points. Its count includes its share of the bonds, so a formally empty shell has one too.", "What a shell has below the lowest energy that is counted, as in the 2s bands of N, O and F, is left out, so its count can be short.", "Energies are from the valence-band top, and states are counted down to −12 eV, or −17 for Bi 6s. A shell may have gaps between its marks, so its centre is a mean and needn't be a level. Weight in a distant band can pull a mark far out, and the centre too.", "The U lowers the filled states of the shell that it acts on and raises the empty ones, so these figures depend on its size.", "The shares of the highest filled and the lowest empty state are means over any states that are degenerate with them. Those within 0.3 eV can differ, since a flatter band nearby can outweigh that state.", "The rest of the states lies in shells that aren't named, such as most elements' outer s, or in no orbital, as between the atoms. Most metals' empty p shells aren't projected on, so their neighbours' counts and shares take in part of that weight.", "These states are calculated without spin–orbit coupling, which would split Bi 6p.", "The remaining notes are on the crystal's structure and ground state.", "In our tests on five chlorides and bromides, the gap in r²SCAN with a U was up to 1.5 eV too narrow. We have tested no fluoride, whose gap may be several eV too narrow.", "With spin–orbit coupling a gap in r²SCAN+U is usually too narrow, so it needn't be nearer the real one than the gap without.", "r²SCAN+U can choose the wrong magnetic order, or give one to a crystal that really has none."], "caution": "The crystal's structure or ground state is in some doubt; see the notes after the results.", "structure": {"cell": {"a": 5.575, "c": 9.912}, "sites": [["Na", "2c", "1/3", "2/3", 0.25], ["Bi", "2b", 0, 0, 0], ["Mn", "2d", "2/3", "1/3", 0.25], ["F", "12i", 0.0211, 0.3453, 0.6324]], "relaxed_in": "r²SCAN+U (U = 1.7 eV on Mn)", "starting_structure": "a calculated one from the Alexandria database"}, "values": {"filled_shells": {"Bi 6s": {"electrons_per_atom": 1.9, "centre_eV": -8.52, "lower_mark_eV": -10.3, "upper_mark_eV": -1.9}, "Bi 6p": {"electrons_per_atom": 0.9, "centre_eV": -5.48, "lower_mark_eV": -6.0, "upper_mark_eV": -3.6}, "Mn 3d": {"electrons_per_atom": 5.1, "centre_eV": -1.72, "lower_mark_eV": -4.9, "upper_mark_eV": -0.1}, "F 2p": {"electrons_per_atom": 5.7, "centre_eV": -4.15, "lower_mark_eV": -5.6, "upper_mark_eV": -2.9}}, "shares_within_0.3_eV_of_the_valence_band_top_percent": {"Mn 3d": 67, "F 2p": 27, "Bi 6p": 2, "Bi 6s": 2, "the rest": 2}, "shares_within_0.3_eV_of_the_conduction_band_bottom_percent": {"Bi 6p": 61, "F 2p": 12, "Mn 3d": 1, "the rest": 26}, "shares_of_the_highest_filled_state_percent": {"Mn 3d": 60, "F 2p": 32, "Bi 6s": 4, "Bi 6p": 2, "the rest": 2}, "shares_of_the_lowest_empty_state_percent": {"Bi 6p": 60, "F 2p": 11, "the rest": 29}}, "ground_state": {"method": "r²SCAN+U", "program": "our DFT code", "energy_above_hull_meV_per_atom": 41, "magnetic_order": "antiferromagnetic"}, "notes_on_the_results": {"notes": ["The remaining notes are on the crystal's structure and ground state.", "The ground state's band edges weren't searched for again with spin–orbit coupling, so its gap with that may be too wide."]}, "run_times": {"this_property": ["Our DFT code, r²SCAN+U single point with density of states (36 atoms, 45 k-points, 360-point k-mesh for the density of states, spin-polarised): 11 min on 16 vCPUs (Intel Xeon)."]}}